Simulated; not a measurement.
{"formula": "HfGe2O6", "space_group": "C2/c", "property": "dielectric response", "method": {"name": "r²SCAN perturbation theory, at 0 K", "program": "dft", "known_error": "In our tests against measurements, in r²SCAN, electronic permittivities under 5, in transition metals' compounds, were typically 10% off (4 crystals), and static ones under 20 were 4% off (85, mostly measured at room temperature)."}, "notes": ["The indices and the reflectance, at normal incidence, hold well below the gap and above the vibrations, and the polarisability is by Clausius and Mossotti's relation. A single permittivity is a mean over directions, and the single index and the reflectance follow from the mean electronic permittivity. The principal indices are listed lowest first, and the birefringence is their spread.", "Tensors have x along a and y in the plane of a and b, and a Born tensor is that of the atom at its site's listed position, with a row for each direction of the field. An element's sites are numbered in the structure's order.", "The listed frequencies are harmonic, at Γ and transverse, with each degenerate set given once. Stability away from Γ wasn't calculated.", "The values leave out spin–orbit coupling.", "The remaining notes are on the crystal's structure and ground state.", "The gap in r²SCAN is typically 20 to 30% too narrow, by our tests."], "values": {"static_permittivity": 8.16, "electronic_permittivity": 3.19, "ionic_permittivity": 4.97, "refractive_index": 1.79, "principal_refractive_indices": [1.759, 1.79, 1.81], "birefringence": 0.051, "reflectance_below_the_gap": 0.08, "electronic_polarisability_Å3_per_formula_unit": 12.7, "static_permittivity_tensor": [[8.98, 0, 0.48], [0, 7.88, 0], [0.48, 0, 7.63]], "electronic_permittivity_tensor": [[3.25, 0, 0.06], [0, 3.2, 0], [0.06, 0, 3.12]], "born_charges_e": [{"site": "Hf", "mean": 4.87, "tensor": [[5.33, 0, 0.23], [0, 4.93, 0], [0.04, 0, 4.36]]}, {"site": "Ge", "mean": 3.63, "tensor": [[3.51, 0.84, -0.03], [0.3, 3.62, -0.08], [0.04, 0.17, 3.77]]}, {"site": "O1", "mean": -2.2, "tensor": [[-2.49, -0.66, -0.47], [-0.57, -1.7, 0.59], [-0.32, 0.45, -2.42]]}, {"site": "O2", "mean": -1.77, "tensor": [[-1.42, -0.27, 0.41], [-0.26, -1.5, 0.76], [0.32, 0.78, -2.4]]}, {"site": "O3", "mean": -2.09, "tensor": [[-2.26, -1.31, -0.02], [-1.35, -2.89, 0.02], [-0.07, -0.14, -1.13]]}], "infrared_active_frequencies_cm-1": [57, 130, 141, 167, 197, 208, 226, 261, 261, 309, 311, 342, 381, 391, 468, 484, 528, 539, 672, 682, 872, 879, 880, 977], "permittivity_that_each_adds": [0.12, 0.3, 0.12, 0.34, 0.05, 0.6, 0.06, 0.33, 0.04, 0.25, 0.24, 0.33, 0.61, 0.03, 0.2, 0.21, 0.0, 0.3, 0.4, 0.0, 0.09, 0.22, 0.13, 0.0], "other_optical_frequencies_cm-1": [62, 83, 104, 107, 124, 153, 153, 208, 229, 248, 286, 291, 291, 315, 345, 392, 421, 487, 497, 530, 532, 728, 760, 823, 884, 922, 979], "highest_polar_longitudinal_frequency_cm-1": 996}, "structure": {"cell": {"a": 10.187, "b": 9.296, "c": 5.649, "beta": 109.46}, "sites": [["Hf", "4e", 0, 0.107, 0.25], ["Ge", "8f", 0.2012, 0.417, 0.2505], ["O", "8f", 0.1147, 0.0627, 0.6298], ["O", "8f", 0.134, 0.4913, 0.953], ["O", "8f", 0.1456, 0.2405, 0.2303]], "relaxed_in": "r²SCAN", "starting_structure": "a calculated one from the Alexandria database"}, "ground_state": {"method": "r²SCAN", "program": "dft", "energy_above_hull_meV_per_atom": 63, "magnetic_order": "none"}, "notes_on_the_results": {"notes": ["Of the 4.97 that the ions add to the mean permittivity, 0.61 comes from the vibration at 381 cm⁻¹ (kinetic energy 63% O, 22% Ge and 15% Hf), 0.60 from that at 208 cm⁻¹ (75% O and 24% Ge) and 0.40 from that at 672 cm⁻¹ (88% O and 11% Ge). The lowest vibration that adds 0.1 or more is at 57 cm⁻¹ (78% O and 12% Hf), and adds 0.12. The polar vibrations' mean frequency, weighted by what each adds and taken over inverse squares, is 213 cm⁻¹.", "The lowest optical vibration's kinetic energy is 78% O and 12% Hf, and the highest one's 96% O.", "The structure's symmetry forbids piezoelectricity."]}, "run_times": {"this_property": ["r²SCAN DFPT Γ-point phonons, permittivity and Born charges with their ground state (18 atoms, 36 k-points, 36-point k-mesh for the density and further k-points of its own for the field's response): 46 s on 16 vCPUs (AMD EPYC)."]}}